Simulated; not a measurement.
{"formula": "V12CoSi3", "space_group": "Pmmm", "property": "plasma frequency and Fermi velocity", "method": {"name": "r²SCAN", "program": "The DFT code and BoltzTraP2 26.3.1", "known_error": "In our tests on 28 metals, its plasma frequencies missed the measured ones by 13% in the median and were mostly too high, most of all in the magnets Fe and FeSn, at 1.7 and 2.6 times the measured."}, "notes": ["BoltzTraP2 interpolated the bands from 3150 irreducible k-points. The sums over the Fermi surface are at 300 K, without spin–orbit coupling. The plasma frequency is Drude's, unscreened. All electrons are taken to have one mean free path λ, which isn't calculated. Correlations that make electrons heavier are left out.", "The remaining notes are on the crystal's structure and ground state.", "r²SCAN puts the magnetic metals Cr, Fe and Co too low in energy beside many of their compounds, so one that has been made can seem unstable, most of all where that element is among its competing phases."], "structure": {"cell": {"a": 4.645, "b": 4.659, "c": 9.347}, "sites": [["V", "2m", 0, 0.2528, 0], ["V", "2n", 0, 0.2436, 0.5], ["V", "2s", 0.5, 0, 0.1168], ["V", "2s", 0.5, 0, 0.3693], ["V", "4x", 0.2505, 0.5, 0.248], ["Co", "1f", 0.5, 0.5, 0], ["Si", "1h", 0.5, 0.5, 0.5], ["Si", "2q", 0, 0, 0.2506]], "relaxed_in": "r²SCAN", "starting_structure": "a guess, made by putting other elements into another crystal's structure, and relaxing or resizing it with learned potentials"}, "values": {"plasma_frequency_eV": 2.3, "rms_fermi_velocity_1e5_m_per_s": 1.7, "resistivity_times_mean_free_path_1e-16_ohm_m2": 17.6, "lowest_plasma_frequency_eV": 2.14, "highest_plasma_frequency_eV": 2.4, "resistivity_times_mean_free_path_along_best_axis_1e-16_ohm_m2": 15.7, "resistivity_times_mean_free_path_along_worst_axis_1e-16_ohm_m2": 20.7}, "ground_state": {"method": "r²SCAN", "program": "dft", "energy_above_hull_meV_per_atom": 6, "magnetic_order": "none"}, "notes_on_the_results": {"notes": ["The plasma frequency is 2.40 eV along b, 2.34 along a and 2.14 along c, with a root mean square of 2.30. On their own k-mesh, these sums have 0.88 states per eV and atom at the Fermi level.", "The resistivity times λ is 15.7 × 10⁻¹⁶ Ω m² along b, 17.1 along a and 20.7 along c, with a harmonic mean of 17.6."]}, "run_times": {"this_property": ["r²SCAN single point with band energies, 13 runs (16 atoms, 216 k-points): from 14 s (bands at 80 k-points) to 43 s (bands at 788 k-points) on 16 vCPUs (AMD EPYC), summing to 6.5 min.", "BoltzTraP2, band interpolation and Boltzmann transport, 5 runs (16 atoms, 13 bands): from 5 s (80 irreducible k-points) to 1.8 min (3,150 irreducible k-points) on 4 vCPUs (AMD EPYC), summing to 2.3 min.", "Together these used 1.9 vCPU-hours."]}}